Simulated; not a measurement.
{"formula": "Zr3RhPt2ZnIn2", "space_group": "Amm2", "property": "electric field gradients and quadrupole couplings", "method": {"name": "r²SCAN", "program": "dft", "known_error": "These runs use's own PAW data, which differ from the ground state's."}, "notes": ["The gradients are for atoms at rest. Vzz is the tensor's principal value of largest size. A coupling is the size of eQVzz/h, for the isotope's tabulated quadrupole moment Q (Stone, IAEA, INDC(NDS)-0833, 2021). A site's number counts its element's sites in the structure's order.", "Spin–orbit coupling is left out, which can move the gradients at and beside Pt and In. In our tests it moved some heavy elements' by next to nothing, and Bi's in Bi₂Se₃ by over half.", "We haven't compared a gradient at Pt with measurement, so the known error doesn't cover it."], "caution": "Some of these results are doubtful; see the notes after them.", "values": {"sites": {"Zr1": {"Vzz_1e21_V_per_m2": 5.62, "asymmetry": 0.06, "isotope": "91Zr", "quadrupole_coupling_size_MHz": 23.9, "highest_NQR_line_MHz": 7.17}, "Zr2": {"Vzz_1e21_V_per_m2": -2.57, "asymmetry": 0.27, "isotope": "91Zr", "quadrupole_coupling_size_MHz": 10.9, "highest_NQR_line_MHz": 3.23}, "Rh": {"Vzz_1e21_V_per_m2": 8.36, "asymmetry": 0.44}, "Pt": {"Vzz_1e21_V_per_m2": 34.4, "asymmetry": 0.22, "Vzz_axis": "along a"}, "Zn": {"Vzz_1e21_V_per_m2": -1.57, "asymmetry": 0.53, "isotope": "67Zn", "quadrupole_coupling_size_MHz": 4.62, "highest_NQR_line_MHz": 1.32}, "In": {"Vzz_1e21_V_per_m2": 5.73, "asymmetry": 0.66, "isotope": "115In", "quadrupole_coupling_size_MHz": 107, "highest_NQR_line_MHz": 17.2}}}, "structure": {"cell": {"a": 3.462, "b": 12.884, "c": 7.502}, "sites": [["Zr", "2a", 0, 0, 0], ["Zr", "4d", 0, 0.1885, 0.3835], ["Rh", "2a", 0, 0, 0.5634], ["Pt", "4e", 0.5, 0.1659, 0.0925], ["Zn", "2b", 0.5, 0, 0.3107], ["In", "4e", 0.5, 0.131, 0.725]], "relaxed_in": "r²SCAN", "starting_structure": "a calculated one from the Open Quantum Materials Database"}, "ground_state": {"method": "r²SCAN", "program": "dft", "energy_above_hull_meV_per_atom": 13, "magnetic_order": "none"}, "notes_on_the_results": {"notes": ["By Löwdin's projections in the DFT code, Pt's d orbitals hold 8.93 electrons, and dxy + dx²−y² − (dxz + dyz)/2 − dz² is −0.02, with z along the axis of Vzz. These counts move charge from anions to cations, so they compare only between sites with like neighbours, and to about 0.03 electron. A positive imbalance makes Vzz more positive, but uneven p orbitals, which aren't counted, often outweigh it.", "The gradient at Pt is what is left of large parts that cancel.", "At Zr1, Zr2, Rh, Zn and In, a coarser mesh of k-points may change the gradient by up to a quarter, or by 0.04 × 10²¹ V/m² where it is small."]}, "run_times": {"this_property": ["r²SCAN single point with electric field gradients (9 atoms, 2,304 k-points): 5.1 min on 4 vCPUs (Intel Xeon).", "r²SCAN single point with electric field gradients on a coarser k-mesh as a check (9 atoms, 1,080 k-points): 2.0 min on 4 vCPUs (Intel Xeon).", "r²SCAN single point (9 atoms, 528 k-points): 59 s on 4 vCPUs (AMD EPYC).", "Together these used 33 vCPU-minutes."]}}